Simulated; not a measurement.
{"formula": "AgVO3", "space_group": "Cm", "property": "point defect", "of": {"defect": "Cl on O's site", "site": ["O", "2a", 0.4279, 0, 0.8517]}, "method": {"name": "HSE06 supercell at one k-point, with the atoms held where r²SCAN left them after a search in PBEsol, and corrected for its size", "program": "VASP 6.6.1, with our DFT code for the band gap and the permittivities, and pydefect 0.10.1 for the correction", "known_error": "Twenty donors' levels were 0.13 eV from measured ones on average, but the eight deeper than 0.1 eV were 0.3 off and the worst 1.2."}, "notes": ["Only the nearest neighbours are listed, so longer bonds may be left out.", "In such a compound of V, HSE06's gap may be too wide as well as too narrow, and the levels' depths err with it.", "The remaining notes are on the crystal's structure and ground state.", "r²SCAN puts Cu's and Ag's filled d levels too high, so such a compound's gap is typically 0.8 to 1.5 eV too narrow, and can close."], "caution": "Some of these results are doubtful; see the notes after them.", "values": {"host_band_gap_eV": 2.85, "stable_charges": [1, 0], "further_charges_may_be_stable": true, "transition_levels": [{"charges": "+1/0", "above_valence_band_eV": 0.95, "below_conduction_band_eV": 1.9}]}, "structure": {"cell": {"a": 18.106, "b": 3.553, "c": 8.012, "beta": 104.64}, "sites": [["Ag", "2a", 0, 0, 0], ["Ag", "2a", 0.0988, 0, 0.7311], ["Ag", "2a", 0.2973, 0, 0.9079], ["Ag", "2a", 0.5508, 0, 0.3697], ["V", "2a", 0.2294, 0, 0.4303], ["V", "2a", 0.4205, 0, 0.6383], ["V", "2a", 0.6772, 0, 0.0944], ["V", "2a", 0.8719, 0, 0.3021], ["O", "2a", 0.1428, 0, 0.4645], ["O", "2a", 0.2005, 0, 0.1529], ["O", "2a", 0.2894, 0, 0.6247], ["O", "2a", 0.3601, 0, 0.3651], ["O", "2a", 0.4279, 0, 0.8517], ["O", "2a", 0.5129, 0, 0.6302], ["O", "2a", 0.5852, 0, 0.104], ["O", "2a", 0.6712, 0, 0.8814], ["O", "2a", 0.7389, 0, 0.3607], ["O", "2a", 0.8126, 0, 0.1024], ["O", "2a", 0.8989, 0, 0.575], ["O", "2a", 0.9587, 0, 0.27]], "relaxed_in": "r²SCAN", "starting_structure": "a calculated one from the Materials Project"}, "ground_state": {"method": "r²SCAN", "program": "our DFT code", "energy_above_hull_meV_per_atom": 0, "magnetic_order": "none"}, "notes_on_the_results": {"notes": ["Charges from +1 to −1 were calculated, in a supercell of 80 atoms whose images lie 10.5 Å apart. There, at one mean-value k-point, away from Γ, VASP relaxed eleven defect structures with PBEsol, and then, with r²SCAN, the best at each charge that the defect held. A relaxation stops, often at its first step in the second functional, once it is predicted to gain under 4 meV more in the first or 8 meV in the second, and that gain is counted. One that runs out of steps may have up to 50 meV left. The size correction (after Kumagai and Oba) uses a static permittivity of 11 to 22 by axis. Of three sites it is on the one that is lowest at a charge of +1, by 0.32 and 2.40 eV in PBEsol. Its other charges were started only there, and on another site its levels may differ. Of the twelve sites that O has, only three were calculated.", "VASP then ran HSE06 on two of the defect's structures and on the perfect cell, with the atoms held. Those are the states that were stable in r²SCAN or might become so, and the hybrid hasn't tested any other charge. The valence-band top is the perfect cell's highest level, moved by r²SCAN's step from its k-point to the true top, and the gap of 2.9 eV is HSE06's by our DFT code.", "As the Fermi level rises through the gap, the defect's charge goes from +1 to 0. (+1/0) lies 0.95 eV above the valence-band top and 1.90 eV below the conduction-band bottom. No negative state was found to be stable in the gap.", "Counting from the valence-band top, the study from r²SCAN's energies, in the same gap, has (+1/0) at 1.43 eV.", "At a charge of +1, it has 1 V at 2.35 Å, 3 Ag at 2.50 to 2.67 Å and 1 O at 2.84 Å, where O had 1 V at 1.68 Å, 3 Ag at 2.34 to 2.52 Å and 1 O at 2.70 Å, and lies 0.4 Å off the site. At a charge of 0, with one unpaired electron and 83% of the atoms' spin on one V, it has 1 V at 2.40 Å, 3 Ag at 2.49 to 2.65 Å and 1 O at 2.88 Å, where O had 1 V at 1.68 Å, 3 Ag at 2.34 to 2.52 Å and 1 O at 2.70 Å, and lies 0.5 Å off the site.", "At a charge of +1, HSE06 leaves a force of 0.7 eV/Å, net of any in the perfect cell, on an atom, so that state might gain up to some tenths of an eV by relaxing.", "At a charge of −1 the extra electrons spread widely from each of the search's usual starting structures that settled in PBEsol, whose conduction band lies too low. A DX centre isn't ruled out."]}, "run_times": {"this_property": ["Our DFT code, r²SCAN single point (20 atoms, 60 k-points): 25 s on 4 vCPUs (AMD EPYC).", "Our DFT code, HSE06 single point with band energies (20 atoms, 60 k-points, bands at 4 k-points): 3.6 min on 16 vCPUs (AMD EPYC).", "Our DFT code, r²SCAN single point with band energies (20 atoms, 96 k-points, bands at 4 k-points): 27 s on 4 vCPUs (AMD EPYC).", "Our DFT code, r²SCAN DFPT Γ-point phonons, permittivity and Born charges with their ground state (20 atoms, 80 k-points, further k-points of its own for the field's response): 7 s on one H100 GPU.", "pydefect, finite-size charge corrections, 12 runs: 2 to 3 s each on 4 vCPUs, summing to 27 s.", "Its runs, timed or not, include those on the perfect crystal, and the semilocal search for the defect's structures."]}}